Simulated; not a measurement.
{"formula": "RbFePuS3", "space_group": "P2_1/m", "property": "band gap", "method": {"name": "HSE06, without phonons or spin–orbit coupling", "program": "dft", "known_error": "We have no test on such magnets, and in our tests on four magnetic dioxides of actinides HSE06 missed the measured gap by 0.3 eV on average."}, "notes": ["The least direct gap is taken within one spin.", "HSE06 can open a false gap in a magnetic chalcogenide, pnictide or intermetallic compound of V, Cr, Fe, Co or Ni that is really a metal, or make a real gap far too wide: in one of our tests three times the measured one.", "HSE06 with spin–orbit coupling isn't set up here for magnets.", "Spin–orbit coupling, which is left out, splits a partly filled f shell, and may change this gap markedly.", "Coordinates of k are in the reciprocal axes of the conventional cell.", "The remaining notes are on the crystal's structure and ground state.", "A partly filled 5f shell has several states in r²SCAN, and a calculation can end in one that is up to 0.1 eV per atom above the lowest, with another gap and another ranking of the magnetic orders.", "r²SCAN puts the filled 5f levels of plutonium too high and the empty ones too low, which can close a gap, and then makes its magnetic order unreliable.", "r²SCAN+rVV10 can give a metal moments that are too large, or that the real one lacks, and can choose the wrong order.", "r²SCAN puts the magnetic metals Cr, Fe and Co too low in energy beside many of their compounds, so this crystal's energy above the hull may be too high."], "caution": "Some of these results are doubtful; see the notes after them.", "structure": {"cell": {"a": 9.122, "b": 3.982, "c": 9.297, "beta": 107.78}, "sites": [["Rb", "2e", 0.1988, 0.25, 0.2283], ["Fe", "2e", 0.0713, 0.25, 0.5884], ["Pu", "2e", 0.6666, 0.25, 0.1578], ["S", "2e", 0.1214, 0.25, 0.8446], ["S", "2e", 0.5422, 0.25, 0.8468], ["S", "2e", 0.8068, 0.25, 0.4731]], "relaxed_in": "r²SCAN+rVV10", "starting_structure": "a calculated one from the Alexandria database"}, "values": {"band_gap_eV": 1.35, "gap_type": "indirect", "valence_top_at": "zone-boundary point k = (0, 0, 0.5)", "conduction_bottom_at": "zone-boundary point k = (0, 0.5, 0)", "least_direct_gap_eV": 1.8, "least_direct_gap_at": "zone-boundary point k = (0, 0, 0.5)", "band_gap_with_spin_orbit_eV": null}, "ground_state": {"method": "r²SCAN+rVV10", "program": "dft", "energy_above_hull_meV_per_atom": 37, "band_gap_eV": 0.0, "band_gap_with_spin_orbit_eV": 0.0, "magnetic_order": "ferrimagnetic", "kind_of_order_is_decided_in_this_method": false}, "notes_on_the_results": {"notes": ["Both edges belong to the majority spin.", "HSE06's state is the lower of two that were found with the d or f orbitals filled differently, by 10 meV per atom.", "The structure was relaxed as a metal's, since r²SCAN+rVV10 leaves it no gap.", "The remaining notes are on the crystal's structure and ground state.", "The ground state's moments on plutonium are the spins alone, without the orbital moments that spin–orbit coupling brings. The real moments on plutonium, and their order, may be quite different, or they may vanish.", "The magnetic order is undecided, since the lowest states are too close to rank with confidence.", "The ground state's bands, in r²SCAN+rVV10, touch or overlap only slightly, and that functional can close a real gap.", "Spin–orbit coupling takes the ground state's density of states at the Fermi level from 0.12 to 0.15 per eV per atom."]}, "run_times": {"this_property": ["HSE06 single point with band energies (12 atoms, 48 k-points, bands at 8 k-points, spin-polarised): 16 min on 16 vCPUs (Intel Xeon).", "HSE06 single point with band energies (12 atoms, 48 k-points, bands at 8 k-points, spin-polarised): 21 min on 32 vCPUs (Intel Xeon).", "PBEsol+U single point, 2 runs (12 atoms, 12 k-points, spin-polarised): 27 to 40 s each on 4 vCPUs (Intel Xeon).", "PBEsol+U search for the lowest filling of the orbitals (12 atoms, 12 k-points, spin-polarised, light settings): 3.5 min on 4 vCPUs (Intel Xeon).", "Together these used 16 vCPU-hours."]}}